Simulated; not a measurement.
{"formula": "Sr10Nb5O14N5", "space_group": "C2/m", "property": "orbital make-up of the electronic states", "method": {"name": "r²SCAN, with Löwdin's projections of the states", "program": "our DFT code", "known_error": "In our tests on 61 crystals, our DFT code and VASP agreed within 0.05 eV on a centre and 1 point on a share nine times in ten, but another choice of orbitals often changes a share by 10 to 60% of itself, and typically moves a centre by 0.1 eV, or by 0.3 for an early metal's d and 0.7 for a metal's p."}, "notes": ["Our DFT code projects the states on free atoms' orbitals, made orthogonal by Löwdin's method, and our own script averages over energy, so counts and shares are approximate.", "A shell's centre is the mean energy of the middle 80% of its filled states, over all its element's atoms, and its marks are the means around their 10% and 90% points. Its count includes its share of the bonds, so a formally empty shell has one too.", "What a shell has below the lowest energy that is counted, as in the 2s bands of N, O and F, is left out, so its count can be short.", "Energies are from the Fermi level, and states are counted down to −12 eV. A shell may have gaps between its marks, so its centre is a mean and needn't be a level. Weight in a distant band can pull a mark far out, and the centre too.", "Densities of states are of both spins, and are converged to about 5%, except beside narrow peaks and in dips. Those at the Fermi level are averaged over about 0.1 eV, so beside a steep edge they take in its tail.", "The rest of the states lies in shells that aren't named, such as most elements' outer s, or in no orbital, as between the atoms. Most metals' empty p shells aren't projected on, so their neighbours' counts and shares take in part of that weight.", "The empty d shell of Sr is projected on for the shares, and not for the counts.", "The d shell of Sr is wide enough to take in part of the neighbours' states, so its weight at the Fermi level can be too high.", "The remaining notes are on the crystal's structure and ground state.", "Without a U, r²SCAN can turn an insulating oxide or halide with moments into a metal.", "r²SCAN can give a metal moments that are too large, or that the real one lacks, and can choose the wrong order."], "structure": {"cell": {"a": 12.655, "b": 12.664, "c": 8.964, "beta": 134.35}, "sites": [["Sr", "4g", 0, 0.3566, 0], ["Sr", "8j", 0.0988, 0.144, 0.4015], ["Sr", "8j", 0.2031, 0.353, 0.8015], ["Nb", "2a", 0, 0, 0], ["Nb", "4i", 0.1987, 0, 0.8007], ["Nb", "4i", 0.4003, 0, 0.6019], ["O", "4g", 0, 0.1622, 0], ["O", "4i", 0.0918, 0, 0.8885], ["O", "4i", 0.3065, 0, 0.7053], ["O", "8j", 0.0918, 0.3401, 0.4099], ["O", "8j", 0.2047, 0.1598, 0.7978], ["N", "2c", 0, 0, 0.5], ["N", "4i", 0.2063, 0, 0.2983], ["N", "4i", 0.3965, 0, 0.1095]], "relaxed_in": "r²SCAN", "starting_structure": "a calculated one from the Materials Project"}, "values": {"filled_shells": {"Nb 4d": {"electrons_per_atom": 2.8, "centre_eV": -5.49, "lower_mark_eV": -7.2, "upper_mark_eV": -2.0}, "O 2p": {"electrons_per_atom": 5.1, "centre_eV": -5.04, "lower_mark_eV": -6.8, "upper_mark_eV": -3.5}, "N 2p": {"electrons_per_atom": 4.3, "centre_eV": -3.46, "lower_mark_eV": -5.9, "upper_mark_eV": -2.2}}, "states_at_the_fermi_level_per_eV_per_atom": 0.057, "mean_states_per_eV_per_atom_in_ranges_from_the_fermi_level": {"−1.5 to 0 eV": 0.039, "−0.3 to 0 eV": 0.051, "0 to 0.3 eV": 0.059, "0 to 1.5 eV": 0.32}, "shares_at_the_fermi_level_percent": {"Nb 4d": 74, "N 2p": 10, "Sr 4d": 8, "O 2p": 6, "the rest": 3}, "states_at_the_fermi_level_per_eV_per_atom_of_its_element": {"Sr 4d": 0.015, "Nb 4d": 0.29, "O 2p": 0.008, "N 2p": 0.038}}, "ground_state": {"method": "r²SCAN", "program": "our DFT code", "energy_above_hull_meV_per_atom": 100, "magnetic_order": "ferromagnetic"}, "notes_on_the_results": {"notes": ["Within 1.5 eV of the Fermi level the density of states, per eV and atom and averaged over about 0.1 eV, is highest (0.50) at +0.85 eV. Unaveraged, it is under 0.002, as in a gap or a very light band, from about −1.57 to −1.02 eV.", "The remaining notes are on the crystal's structure and ground state.", "The ground state's Fermi level lies about 1.0 eV above a gap of about 0.6 eV, with 2 electrons between them for every 34 atoms."]}, "run_times": {"this_property": ["Our DFT code, r²SCAN single point with density of states, 4 runs (34 atoms, 810-point k-mesh for the density of states, spin-polarised): from 5.9 min (150 k-points) to 13 min (576 k-points) on 16 vCPUs (AMD EPYC), summing to 37 min.", "Of these, the runs added for the analysis of the shells (methods run: r²SCAN) used 5.0 vCPU-hours.", "Of these, the runs added for the analysis of the Fermi level (methods run: r²SCAN) used 5.0 vCPU-hours.", "A calculation may also rest on runs that weren't added for it."]}}